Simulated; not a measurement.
{"formula": "Cr2RuIr5", "space_group": "Amm2", "property": "Mössbauer parameters", "of": {"nucleus": "193Ir"}, "method": {"name": "r²SCAN", "program": "dft", "known_error": "These runs use the DFT code's usual PAW data, as the ground state did."}, "notes": ["The hyperfine field rests on the calculated magnetic order, leaves out its orbital and dipolar parts, which can be as large, and isn't given as a value. It has hardly been tested at this nucleus, and may be several times off.", "Spin–orbit coupling is left out, which can move the gradients at and beside Ir. In our tests it moved some heavy elements' by next to nothing, and Bi's in Bi₂Se₃ by over half.", "The gradients are those of the magnetic state, whose order, uneven filling of the orbitals or slight distortion can give a site a gradient or an asymmetry that the structure's symmetry forbids.", "Where the asymmetry is near 1, the signs and Vzz's axis say little.", "The remaining notes are on the crystal's structure and ground state.", "r²SCAN puts the magnetic metals Cr, Fe and Co too low in energy beside many of their compounds, so one that has been made can seem unstable, most of all where that element is among its competing phases.", "The magnetic orders were compared without spin–orbit coupling, which is strong on Ru, and can change which is lowest.", "r²SCAN can give a metal moments that are too large, or that the real one lacks, and can choose the wrong order."], "structure": {"cell": {"a": 4.303, "b": 5.406, "c": 9.364}, "sites": [["Cr", "2a", 0, 0, 0], ["Cr", "2b", 0.5, 0, 0.3329], ["Ru", "2a", 0, 0, 0.4989], ["Ir", "2b", 0.5, 0, 0.8346], ["Ir", "4d", 0, 0.2482, 0.251], ["Ir", "4e", 0.5, 0.2486, 0.0821]], "relaxed_in": "r²SCAN", "starting_structure": "a calculated one from the Open Quantum Materials Database"}, "values": {"sites": {"Ir1": {"isomer_shift_mm_per_s": 0.7, "quadrupole_splitting_mm_per_s": 0.78, "Vzz_1e21_V_per_m2": 4.39, "asymmetry": 0.98, "contact_hyperfine_field_T": null}, "Ir2": {"isomer_shift_mm_per_s": 0.83, "quadrupole_splitting_mm_per_s": 0.85, "Vzz_1e21_V_per_m2": 4.87, "asymmetry": 0.92, "Vzz_axis": "towards a neighbouring Cr", "contact_hyperfine_field_T": null}, "Ir3": {"isomer_shift_mm_per_s": 0.82, "quadrupole_splitting_mm_per_s": 0.81, "Vzz_1e21_V_per_m2": 4.57, "asymmetry": 0.99, "contact_hyperfine_field_T": null}}, "mean_isomer_shift_mm_per_s": 0.8}, "ground_state": {"method": "r²SCAN", "program": "dft", "energy_above_hull_meV_per_atom": 26, "magnetic_order": "ferrimagnetic"}, "notes_on_the_results": {"notes": ["The parameters are for atoms at rest. Velocities are for the γ ray of 73 keV. The splitting has the sign of eQVzz, for the ground level's tabulated quadrupole moment Q of +751 mb (Stone, IAEA, INDC(NDS)-0833, 2021). A site's number counts its element's sites in the structure's order.", "At Ir1 the asymmetry is so near 1 that the quadrupole splitting and Vzz have no sign.", "At Ir1 the calculation gives a contact hyperfine field of −55.6 T, counted as positive along the crystal's net spin moment.", "At Ir2 the calculation gives a contact hyperfine field of −50.2 T, counted as positive along the crystal's net spin moment.", "At Ir3 the asymmetry is so near 1 that the quadrupole splitting and Vzz have no sign.", "At Ir3 the calculation gives a contact hyperfine field of −47.2 T, counted as positive along the crystal's net spin moment.", "By Löwdin's projections in the DFT code, Ir1's d orbitals hold 7.84 electrons, and dxy + dx²−y² − (dxz + dyz)/2 − dz² is −0.02, with z along the axis of Vzz; Ir2's d orbitals hold 7.85 electrons, and dxy + dx²−y² − (dxz + dyz)/2 − dz² is −0.02, with z along the axis of Vzz; Ir3's d orbitals hold 7.85 electrons, and dxy + dx²−y² − (dxz + dyz)/2 − dz² is +0.01, with z along the axis of Vzz. These counts move charge from anions to cations, so they compare only between sites with like neighbours, and to about 0.03 electron. A positive imbalance makes Vzz more positive, but uneven p orbitals, which aren't counted, often outweigh it.", "The isomer shift is against Ir metal, from the density at the nucleus by a straight line that is fitted to the measured shifts of 7 sites. So few sites make the known error itself unsure, and five of them are complex ions, which we calculated in salts of our own choice."]}, "run_times": {"this_property": ["r²SCAN single point with electric field gradients (8 atoms, 3,510 k-points, spin-polarised): 4.1 min on 16 vCPUs (Intel Xeon).", "r²SCAN single point with electric field gradients on a coarser k-mesh as a check (8 atoms, 1,728 k-points, spin-polarised): 1.9 min on 16 vCPUs (Intel Xeon).", "r²SCAN single point (8 atoms, 864 k-points, spin-polarised): 75 s on 16 vCPUs (AMD EPYC).", "Together these used 1.9 vCPU-hours."]}}